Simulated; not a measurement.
{"material": "amorphous Al₆₉B₁₆Si₁₅ oxide", "family": "silicate glasses and oxynitrides", "design": {"base": "Al", "second": "B", "second_percent": 16, "third": "Si", "third_percent": 15, "fourth": null, "fourth_percent": 0, "nitrogen": 0}, "nominal_atomic_percent": {"Al": 26.8, "B": 6.21, "O": 61.17, "Si": 5.83}, "method": "One cell of this glass, which learned potentials quenched from the melt and DFT then relaxed. One cell's values scatter about the glass's. Springs kept the hot anions from pairing. So fast a quench leaves more disorder than a real glass has, and the composition may really crystallise or unmix. VASP then calculated the cells in r²SCAN+rVV10 at one k-point, without spin. A cell counts as relaxed if no force is over 0.15 eV/Å. A learned potential proposes how the ions follow a strain or a field, and directions in which it slides are pinned. That can leave one cell's modulus a fifth too high. The moduli are Voigt's averages, an upper bound. Neighbours are counted within 1.32 times the cation's usual distance to its three nearest anions, and their means are over the cations. The mean bond length averages each kind of bond's median. The formation energy is from the elements' crystals and molecules, whose runs had their own cutoff and k-meshes, with no correction. The electrons' responses are plain r²SCAN's. The spectrum is of independent electrons on a finer mesh, with the empty bands raised by HSE06's shift. Tauc's line is fitted where α is 30,000 to 200,000 per cm, and no gap is given where it ends well below the cells' lowest transitions. The index is at 633 nm, from ε∞ in a finite field, with that spectrum's dispersion.", "check_against_measurements": {"summary": "Against measurements on dense films and bulk glasses of oxides and oxynitrides, this method's mean error, and its root-mean-square error in a change, were: density 1% low and 5% (45 cases); Young's modulus 18% low and 21% (29 cases); index 1% high and 3% (34 cases); dielectric constant κ 3% low and 37% (76 cases); Tauc gap 13% low and 23% (31 cases, and 1 with no value). Over amorphous materials of all sorts, they were 1% high and 2% for 50 bond lengths, and 1% high and 13% for 53 coordination numbers. No formation energy or thermal conductivity was compared.", "properties": {"density": {"bar": "met", "least_change_taken_as_resolved": "12%"}, "Young's modulus": {"bar": "missed, with an error in a change of 21% (23% among films), against a bar of 11% and 64% for predicting no change", "least_change_taken_as_resolved": "26%"}, "refractive index": {"bar": "missed, with an error in a change of 4.1% among films, against a bar of 3.5% and 19% for predicting no change", "least_change_taken_as_resolved": "7%"}, "dielectric constant κ": {"bar": "missed, with an error in a change of 37% (45% among films), against a bar of 15% and 90% for predicting no change", "least_change_taken_as_resolved": "45%"}, "Tauc gap": {"bar": "missed, with an error in a change of 23%, against a bar of 9% and 39% for predicting no change", "least_change_taken_as_resolved": "26%"}, "mean bond length": {"bar": "missed, with an error in a change of 2.7% among films, against a bar of 2% and 22% for predicting no change", "least_change_taken_as_resolved": "4%"}, "mean coordination number": {"bar": "missed, with an error in a change of 13% (15% among films), against a bar of 10% and 69% for predicting no change", "least_change_taken_as_resolved": "17%"}}}, "atoms_in_the_cell": {"Al": 28, "B": 6, "O": 63, "Si": 6}, "density_g_per_cm3": 2.873, "youngs_modulus_gpa": 138.878, "mean_coordination": 4.325, "mean_bond_length_angstrom": 1.747, "formation_energy_ev_per_atom": -3.06, "static_dielectric_constant": 6.534, "refractive_index": 1.619, "tauc_gap_ev": 6.179, "bulk_modulus_gpa": 108.641, "shear_modulus_gpa": 53.956, "electronic_dielectric_constant": 2.586, "hse06_gap_between_levels_at_gamma_ev": 5.868, "failures": [], "structure_from_the_learned_potential": {"cubic_cell_side_angstrom": 10.496, "positions_angstrom": {"Al": [[1.83, 9.046, 7.936], [3.295, 4.894, 3.977], [7.549, 9.921, 9.352], [5.398, 1.205, 9.55], [7.475, 0.939, 3.098], [7.984, 5.306, 10.413], [7.934, 5.193, 4.602], [4.049, 1.515, 6.735], [8.702, 8.139, 4.272], [5.105, 4.497, 9.889], [0.392, 6.536, 10.28], [5.258, 10.372, 4.277], [2.389, 1.562, 4.071], [0.596, 4.012, 3.338], [0.169, 5.896, 5.225], [0.503, 9.338, 4.727], [6.733, 8.691, 1.73], [9.931, 10.098, 6.963], [2.663, 2.658, 9.349], [4.069, 7.641, 1.183], [5.8, 7.079, 5.47], [9.684, 3.068, 5.672], [0.23, 0.617, 9.862], [9.377, 8.336, 1.045], [1.294, 7.323, 2.941], [2.078, 3.535, 6.432], [6.86, 2.247, 5.935], [1.483, 9.965, 1.691]], "B": [[0.8, 6.622, 7.844], [10.152, 1.221, 3.799], [4.109, 9.956, 0.6], [4.075, 7.623, 3.871], [2.834, 5.214, 0.065], [1.292, 2.224, 1.331]], "O": [[8.762, 9.705, 8.176], [9.702, 1.451, 6.645], [4.286, 0.733, 0.336], [0.608, 4.129, 5.711], [6.668, 1.055, 4.694], [7.413, 7.074, 4.722], [0.714, 3.35, 1.688], [5.706, 7.157, 2.072], [3.825, 0.673, 3.819], [9.663, 5.083, 3.902], [2.888, 9.303, 0.804], [9.253, 9.462, 5.327], [1.529, 5.305, 0.072], [9.154, 6.587, 0.264], [8.334, 3.619, 0.142], [2.305, 3.34, 3.791], [1.629, 5.688, 3.661], [5.866, 10.077, 8.662], [0.886, 10.399, 8.467], [8.422, 8.3, 2.538], [5.858, 2.9, 10.122], [3.991, 1.723, 8.495], [6.419, 10.037, 2.824], [7.069, 5.025, 3.078], [1.874, 3.473, 8.105], [2.575, 1.894, 5.932], [5.123, 8.999, 0.674], [9.451, 1.634, 9.356], [0.738, 0.646, 4.45], [7.798, 8.883, 0.257], [9.278, 3.625, 7.567], [1.34, 9.109, 3.193], [4.444, 4.843, 2.599], [1.475, 1.828, 10.452], [3.228, 7.588, 2.768], [3.754, 6.249, 0.149], [10.088, 2.577, 3.987], [10.478, 9.932, 0.675], [4.899, 8.59, 4.363], [7.127, 2.215, 2.014], [4.866, 4.761, 8.199], [3.525, 9.079, 8.042], [3.472, 4.543, 5.874], [6.072, 5.322, 5.897], [1.17, 6.558, 6.589], [1.219, 7.549, 8.807], [4.196, 6.493, 4.609], [3.447, 3.958, 10.366], [5.239, 2.842, 6.317], [1.696, 1.199, 2.184], [9.031, 5.802, 6.224], [4.867, 0.015, 6.292], [7.738, 5.486, 8.678], [5.727, 8.035, 6.916], [6.263, 5.279, 0.554], [10.452, 7.512, 4.318], [9.19, 0.556, 3.158], [1.014, 9.254, 6.388], [10.33, 5.822, 8.485], [0.605, 7.535, 1.308], [7.97, 3.451, 5.318], [7.147, 0.959, 10.229], [7.328, 1.855, 7.601]], "Si": [[4.94, 4.464, 6.646], [8.878, 2.078, 7.969], [5.86, 5.496, 2.203], [4.994, 9.327, 7.465], [7.266, 2.467, 0.457], [8.969, 5.232, 7.726]]}}, "structure_relaxed_by_dft": {"cubic_cell_side_angstrom": 10.489, "positions_angstrom": {"Al": [[1.83, 9.05, 7.933], [3.289, 4.884, 3.977], [7.545, 9.921, 9.351], [5.397, 1.213, 9.538], [7.465, 0.937, 3.095], [7.976, 5.312, 10.408], [7.922, 5.191, 4.607], [4.047, 1.506, 6.721], [8.696, 8.137, 4.272], [5.097, 4.507, 9.883], [0.39, 6.537, 10.265], [5.259, 10.363, 4.277], [2.387, 1.562, 4.067], [0.587, 4.008, 3.332], [0.17, 5.89, 5.214], [0.511, 9.332, 4.721], [6.731, 8.683, 1.725], [9.936, 10.097, 6.963], [2.662, 2.65, 9.339], [4.073, 7.633, 1.173], [5.795, 7.072, 5.47], [9.674, 3.068, 5.667], [0.227, 0.62, 9.856], [9.371, 8.333, 1.044], [1.295, 7.315, 2.934], [2.066, 3.533, 6.434], [6.856, 2.245, 5.932], [1.491, 9.952, 1.688]], "B": [[0.804, 6.615, 7.832], [10.145, 1.216, 3.794], [4.115, 9.953, 0.594], [4.073, 7.616, 3.866], [2.833, 5.205, 0.065], [1.301, 2.221, 1.33]], "O": [[8.756, 9.714, 8.171], [9.697, 1.454, 6.643], [4.289, 0.74, 0.334], [0.606, 4.124, 5.703], [6.666, 1.051, 4.692], [7.408, 7.069, 4.722], [0.719, 3.348, 1.681], [5.708, 7.154, 2.077], [3.828, 0.678, 3.832], [9.653, 5.077, 3.897], [2.892, 9.29, 0.799], [9.254, 9.455, 5.329], [1.529, 5.314, 0.081], [9.148, 6.59, 0.262], [8.333, 3.628, 0.153], [2.299, 3.336, 3.787], [1.625, 5.687, 3.665], [5.867, 10.076, 8.66], [0.874, 10.399, 8.453], [8.419, 8.295, 2.54], [5.855, 2.908, 10.112], [3.987, 1.721, 8.48], [6.41, 10.028, 2.82], [7.066, 5.015, 3.081], [1.865, 3.475, 8.106], [2.567, 1.894, 5.931], [5.13, 8.991, 0.675], [9.447, 1.646, 9.362], [0.743, 0.645, 4.448], [7.798, 8.881, 0.258], [9.268, 3.627, 7.565], [1.357, 9.101, 3.194], [4.438, 4.842, 2.603], [1.485, 1.816, 10.441], [3.23, 7.575, 2.756], [3.771, 6.232, 0.14], [10.078, 2.575, 3.982], [10.473, 9.931, 0.679], [4.898, 8.584, 4.367], [7.113, 2.219, 2.019], [4.858, 4.757, 8.191], [3.524, 9.083, 8.052], [3.461, 4.534, 5.866], [6.066, 5.313, 5.882], [1.177, 6.541, 6.577], [1.211, 7.556, 8.798], [4.183, 6.487, 4.613], [3.443, 3.944, 10.355], [5.231, 2.834, 6.307], [1.698, 1.193, 2.185], [9.027, 5.794, 6.216], [4.874, 0.007, 6.287], [7.724, 5.491, 8.675], [5.715, 8.014, 6.926], [6.262, 5.277, 0.557], [10.446, 7.51, 4.313], [9.179, 0.553, 3.149], [1.027, 9.244, 6.379], [10.323, 5.821, 8.483], [0.602, 7.538, 1.304], [7.961, 3.454, 5.32], [7.144, 0.964, 10.224], [7.316, 1.866, 7.602]], "Si": [[4.932, 4.456, 6.636], [8.871, 2.079, 7.971], [5.859, 5.49, 2.205], [4.995, 9.317, 7.469], [7.26, 2.474, 0.46], [8.959, 5.233, 7.724]]}}, "run_times": ["melt and quench on the learned potential PET-MAD-S 1.6 (with VASP's single points, to correct its pressure), 6 runs (98 to 103 atoms): 3,797 to 9,754 s each on 4 vCPUs (AMD EPYC).", "r²SCAN+rVV10 relaxation in VASP, 6 runs (98 to 103 atoms): 227 to 373 s each on 16 vCPUs (AMD EPYC, Intel Xeon).", "r²SCAN response to a field in VASP, 4 runs (98 to 103 atoms): 552 to 827 s each on 16 vCPUs (AMD EPYC, Intel Xeon).", "r²SCAN+rVV10 force constants in VASP, 4 runs (98 to 103 atoms): 405 to 591 s each on 16 vCPUs (AMD EPYC).", "r²SCAN+rVV10 elastic constants in VASP, 6 runs (98 to 103 atoms): 530 to 766 s each on 16 vCPUs (AMD EPYC, Intel Xeon).", "HSE06 levels in VASP, 4 runs (98 to 103 atoms): 74 to 150 s each on 16 vCPUs (AMD EPYC, Intel Xeon).", "r²SCAN optical spectrum in VASP, 4 runs (98 to 103 atoms): 278 to 760 s each on 16 vCPUs (AMD EPYC, Intel Xeon)."]}